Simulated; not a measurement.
{"formula": "Pb2P2O7", "space_group": "P-1", "property": "band gap", "method": {"name": "HSE06, without phonons or spin–orbit coupling, but for the values that name the coupling", "program": "dft", "known_error": "In our tests on 56 compounds of Tl, Pb or Bi, HSE06 without spin–orbit coupling missed the measured gap by 0.5 eV on average, and was usually too wide."}, "notes": ["HSE06's band edges were sought on its k-mesh, at points where the ground state's bands lie at or near their edges, and where its own levels pointed to a narrower gap. So a place that symmetry doesn't fix is usually taken from those bands, and is only rough.", "The change that spin–orbit coupling makes to the gap is from HSE06 made self-consistent with it.", "HSE06's band edges weren't searched for again with the coupling, so its gap with that may really be narrower.", "In our tests on 16 gaps under 4 eV, HSE06 with the coupling was 0.2 eV narrower than measured on average, and it can be 1 eV narrower in an ionic crystal.", "Coordinates of k are in the reciprocal axes of the conventional cell."], "caution": "The crystal's structure or ground state is in some doubt; see the notes after the results.", "values": {"band_gap_eV": 5.09, "gap_type": "indirect", "valence_top_at": "zone-boundary point k = (0.5, 0, 0)", "conduction_bottom_at": "zone-boundary point k = (0.5, 0.5, 0.5)", "least_direct_gap_eV": 5.23, "least_direct_gap_at": "near k = (0.44, 0.47, 0.56)", "band_gap_with_spin_orbit_eV": 4.73, "least_direct_gap_with_spin_orbit_eV": 4.86}, "structure": {"cell": {"a": 6.973, "b": 6.999, "c": 12.829, "alpha": 83.16, "beta": 89.39, "gamma": 89.67}, "sites": [["Pb", "2i", 0.091, 0.31, 0.1453], ["Pb", "2i", 0.2467, 0.702, 0.3504], ["Pb", "2i", 0.3252, 0.2885, 0.8589], ["Pb", "2i", 0.3496, 0.8757, 0.6328], ["P", "2i", 0.1677, 0.8013, 0.0855], ["P", "2i", 0.1844, 0.1987, 0.4102], ["P", "2i", 0.2321, 0.3956, 0.5984], ["P", "2i", 0.4208, 0.7912, 0.8997], ["O", "2i", 0.008, 0.6819, 0.0434], ["O", "2i", 0.0102, 0.1336, 0.3558], ["O", "2i", 0.0879, 0.9663, 0.1379], ["O", "2i", 0.089, 0.4199, 0.6858], ["O", "2i", 0.1097, 0.2871, 0.5149], ["O", "2i", 0.2937, 0.8935, 0.9852], ["O", "2i", 0.2914, 0.6443, 0.8566], ["O", "2i", 0.2999, 0.3544, 0.3437], ["O", "2i", 0.3039, 0.6685, 0.154], ["O", "2i", 0.3013, 0.5835, 0.5387], ["O", "2i", 0.3173, 0.0297, 0.4489], ["O", "2i", 0.3947, 0.2599, 0.6383], ["O", "2i", 0.4039, 0.2989, 0.0433], ["O", "2i", 0.4703, 0.9571, 0.8175]], "relaxed_in": "r²SCAN", "starting_structure": "a measured one from the Crystallography Open Database"}, "ground_state": {"method": "r²SCAN", "program": "dft", "energy_above_hull_meV_per_atom": 0, "band_gap_eV": 4.3, "band_gap_with_spin_orbit_eV": 3.93, "magnetic_order": "none"}, "notes_on_the_results": {"notes": ["The remaining notes are on the crystal's structure and ground state.", "The ground state's band edges weren't searched for again with spin–orbit coupling, so its gap with that may be too wide."]}, "run_times": {"this_property": ["HSE06 single point with band energies (44 atoms, 12 k-points, bands at 8 k-points): 40 s on 32 vCPUs (AMD EPYC).", "HSE06 single point with band energies (44 atoms, 9 k-points, bands at 4 k-points): 40 s on 16 vCPUs (AMD EPYC).", "HSE06+SOC single point with band energies (44 atoms, 9 k-points, bands at 4 k-points): 3.4 min on 32 vCPUs (AMD EPYC).", "Together these used 2.3 vCPU-hours."]}}